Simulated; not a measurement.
{"formula": "HgSnS", "space_group": "P2_1/m", "property": "Seebeck coefficient against doping and temperature", "of": {"carriers": "electrons"}, "method": {"name": "Boltzmann equation at a constant relaxation time, on HSE06's bands with spin–orbit coupling, as our own script fitted them to its levels and r²SCAN's", "program": "The DFT code and BoltzTraP2 26.3.1", "known_error": "In our tests on five undoped semimetals at 300 K, it had the wrong sign in two, and missed the measured coefficients by 8 to 79 μV/K, while it gave another, Fe₂VAl, a false gap of about 1 eV. In later tests with the DFT code on ScAs and WSi₂, whose bands overlap by over 1 eV, it had the right signs, and missed their small coefficients by up to 7 μV/K. Our only test on a doped crystal whose bands overlap by over 0.1 eV in r²SCAN was Cu₃SbSe₄, which is really a semiconductor, and there it missed measured coefficients by up to 370 μV/K."}, "notes": ["BoltzTraP2 interpolated the bands from 601 k-points that symmetry leaves distinct, and misses further points near the edges by about 10 meV.", "Each mass is that of one parabolic band with as many electrons and the same conductivity or Seebeck coefficient. Those are of the electrons alone, and count the undoped crystal's own among them.", "The values without an axis are for grains of all orientations side by side. In so low a symmetry the axes are the conductivity's principal ones, which are found anew at each doping and temperature.", "While one sign of carrier conducts, the coefficient depends on how the relaxation time changes with energy, and not on its length. The second set of values has scattering in proportion to the density of states, which in doped crystals missed measurements by more, nearly always falling short, and sometimes had the wrong sign. Among undoped semimetals it had the measured sign in CoSi, NbP, NbAs, TaAs and ScAs, but on r²SCAN's bands not in Fe₂VAl.", "Doping only moves the Fermi level in the static crystal's bands, which is crude at 10²¹ per cm³. Phonon drag and polarons are left out, and whether the crystal can be so doped or so heated isn't calculated."], "caution": "Some of these results are doubtful; see the notes after them.", "values": {"net_doping_per_cm3": [1e+18, 1e+19, 1e+20, 1e+21], "seebeck_coefficient_microvolt_per_K": {"300 K": [47, 45, -6, -35], "600 K": [50, 46, -10, -68], "900 K": [32, 28, -16, -93]}, "seebeck_coefficient_with_scattering_by_density_of_states_microvolt_per_K": {"300 K": [31, 27, -23, -18], "600 K": [42, 39, 7, -31], "900 K": [44, 42, 25, -35]}, "seebeck_coefficient_by_axis_microvolt_per_K": {"best conducting": {"300 K": [81, 80, 26, -38], "600 K": [97, 95, 44, -72], "900 K": [83, 80, 43, -96]}, "second": {"300 K": [-20, -21, -39, -33], "600 K": [-56, -60, -86, -62], "900 K": [-87, -90, -114, -86]}, "third": {"300 K": [-32, -35, -36, -36], "600 K": [-58, -61, -74, -71], "900 K": [-74, -77, -98, -100]}}, "conductivity_over_relaxation_time_1e18_per_ohm_m_s": {"300 K": [17, 16, 14, 96], "600 K": [22, 22, 20, 94], "900 K": [30, 29, 28, 92]}, "conductivity_over_relaxation_time_by_axis_1e18_per_ohm_m_s": {"best conducting": {"300 K": [34, 32, 21, 140], "600 K": [46, 45, 34, 140], "900 K": [62, 60, 52, 130]}, "second": {"300 K": [12, 12, 15, 110], "600 K": [14, 15, 18, 110], "900 K": [19, 20, 24, 100]}, "third": {"300 K": [4.3, 4.4, 5.9, 39], "600 K": [5.8, 5.9, 7.4, 39], "900 K": [8.0, 8.1, 9.6, 39]}}, "undoped_seebeck_coefficient_microvolt_per_K": {"300 K": 48, "600 K": 51, "900 K": 32}, "undoped_seebeck_coefficient_with_scattering_by_density_of_states_microvolt_per_K": {"300 K": 31, "600 K": 42, "900 K": 44}, "undoped_seebeck_coefficient_by_axis_microvolt_per_K": {"best conducting": {"300 K": 81, "600 K": 97, "900 K": 83}, "second": {"300 K": -20, "600 K": -56, "900 K": -87}, "third": {"300 K": -32, "600 K": -57, "900 K": -74}}, "undoped_conductivity_over_relaxation_time_1e18_per_ohm_m_s": {"300 K": 17, "600 K": 22, "900 K": 30}, "undoped_conductivity_over_relaxation_time_by_axis_1e18_per_ohm_m_s": {"best conducting": {"300 K": 35, "600 K": 46, "900 K": 62}, "second": {"300 K": 12, "600 K": 14, "900 K": 19}, "third": {"300 K": 4.3, "600 K": 5.8, "900 K": 8.0}}, "undoped_carriers_of_each_sign_per_cm3": {"300 K": 5.9e+19, "600 K": 8.2e+19, "900 K": 1.2e+20}, "fermi_level_above_the_conduction_band_bottom_eV": {"300 K": [0.11, 0.12, 0.17, 0.47], "600 K": [0.12, 0.12, 0.17, 0.46], "900 K": [0.12, 0.12, 0.17, 0.45]}, "conductivity_mass_in_electron_masses": {"300 K": [0.28, 0.28, 0.3, 0.29], "600 K": [0.29, 0.29, 0.3, 0.3], "900 K": [0.3, 0.3, 0.3, 0.31]}, "seebeck_mass_in_electron_masses": {"300 K": [0.47, 0.47, 0.53, 1.2], "600 K": [0.6, 0.6, 0.69, 1.2], "900 K": [0.78, 0.79, 0.85, 1.1]}, "highest_power_factor_over_relaxation_time_1e10_W_per_m_K2_s": {"300 K": 14, "600 K": 45, "900 K": 79}, "doping_at_that_power_factor_per_cm3": {"300 K": 6e+20, "600 K": 7e+20, "900 K": 1e+21}, "seebeck_coefficient_at_that_power_factor_microvolt_per_K": {"300 K": -52, "600 K": -80, "900 K": -93}, "with_a_coefficient_of_at_least_100_microvolt_per_K": {"highest_power_factor_over_relaxation_time_1e10_W_per_m_K2_s": {"900 K": 78}, "doping_at_that_power_factor_per_cm3": {"900 K": 8e+20}, "seebeck_coefficient_at_that_power_factor_microvolt_per_K": {"900 K": -100}}, "overlap_of_these_bands_eV": 0.18}, "structure": {"cell": {"a": 6.29, "b": 3.923, "c": 7.184, "beta": 112.18}, "sites": [["Hg", "2e", 0.072, 0.25, 0.3725], ["Sn", "2e", 0.2454, 0.25, 0.005], ["S", "2e", 0.5005, 0.25, 0.7837]], "relaxed_in": "r²SCAN+rVV10", "starting_structure": "a calculated one from the Alexandria database"}, "ground_state": {"method": "r²SCAN+rVV10", "program": "dft", "energy_above_hull_meV_per_atom": 92, "magnetic_order": "none"}, "notes_on_the_results": {"notes": ["The bands are r²SCAN's, corrected by a fit to HSE06's own levels at 45 k-points. Near the edges the fit misses a point that is left out of it by about 6 meV, on average.", "The bands have an overlap of 0.18 eV, against an overlap of 0.14 eV in r²SCAN with spin–orbit coupling. A narrow gap or an overlap can change much with the method, and these results with it.", "Within 0.3 eV of their bottom, the conduction bands have minima at a point near k = (0, 0.45, 0) (2 valleys) and at a point near k = (0.3, 0.46, 0.18) (2 valleys, 0.28 eV higher). Here k is in the reciprocal axes of the conventional cell. Valleys with a barrier of under 15 meV between them count as one.", "If the real crystal has a gap, even HSE06 may leave it too narrow or closed, since the structure was relaxed without one, which can move the bonds that set it.", "The undoped crystal's own electrons and holes change the coefficient by 10 μV/K or more up to 10²⁰ per cm³ at 300 K, up to 10²⁰ at 600 K and up to 10²⁰ at 900 K, and the second set's often at heavier doping and lower temperature too. Those values, of which some even have their sign reversed, hang on the overlap, and on giving electrons and holes the same relaxation time.", "The undoped values hang on the overlap, and the coefficient above all on the assumption that electrons and holes have the same relaxation time.", "The highest power factor is sought among the dopings of 10¹⁷ to 10²¹ per cm³ that give the coefficient the carriers' own sign, and leave the Fermi level within 0.5 eV of the overlap. At 900 K it is still rising at one of those limits. At 300, 600 and 900 K its coefficient is under 100 μV/K in size, so the carriers' own conduction of heat would leave a poor thermoelectric.", "The remaining notes are on the crystal's structure and ground state.", "The ground state's bands, in r²SCAN+rVV10, touch or overlap only slightly, and that functional can close a real gap."]}, "run_times": {"this_property": ["r²SCAN single point, 2 runs (6 atoms): 5 s (54 k-points) and 10 s (240 k-points) on 4 vCPUs (AMD EPYC).", "r²SCAN single point with band energies, 2 runs (6 atoms, 140 k-points): 8 s (bands at 219 k-points) and 14 s (bands at 1,307 k-points) on 16 vCPUs (AMD EPYC).", "r²SCAN single point with band energies, 2 runs (6 atoms, 140 k-points): 9 s (bands at 31 k-points) and 10 s (bands at 15 k-points) on 4 vCPUs (AMD EPYC).", "r²SCAN+SOC single point with band energies, 8 runs (6 atoms, 120 k-points): from 8 s (bands at 15 k-points) to 23 s (bands at 151 k-points) on 16 vCPUs (AMD EPYC), summing to 2.1 min.", "Gaussian-process model of a hybrid's correction to the bands, 3 runs: 1 to 3 s each on 4 vCPUs (AMD EPYC), summing to 6 s.", "HSE06+SOC single point with band energies, 2 runs (6 atoms, 45 k-points, light settings): 70 s (bands at 12 k-points) and 75 s (bands at 18 k-points) on 16 vCPUs (AMD EPYC).", "BoltzTraP2, band interpolation and Boltzmann transport (6 atoms, 4 bands, 601 irreducible k-points): 12 s on 4 vCPUs (AMD EPYC).", "BoltzTraP2, band interpolation and search for valleys (6 atoms, 4 bands, 601 irreducible k-points): 9 s on 4 vCPUs (AMD EPYC).", "Together these used 82 vCPU-minutes."]}}